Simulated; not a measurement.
{"formula": "Li3N", "space_group": "P6/mmm", "property": "how the gap and the moments change with volume and pressure", "method": {"name": "a calculation under pressure, starting from the crystal as relaxed in AM05", "program": "VASP 6.6.1", "run_in": "AM05", "as_run": ["VASP calculated the response to pressure, in AM05."], "in_general": "The crystal is held at 2% less and more volume, or 1% if its gap is narrow, with its shape and atoms relaxed, in the ground state's own method and magnetic order. The gap is that method's own, and not a hybrid's. No slope counts where the two sides differ widely, as when another band edge or spin state takes over. Our DFT code or VASP gives each cell's forces, stress, moments and levels. Our DFT code relaxes the atoms, and our own scripts do so for VASP, whose stress they correct for its cutoff. They also choose the cells and take differences."}, "values": {"gap's_slope_with_the_logarithm_of_the_volume_in_eV": -2.46, "gap's_slope_with_pressure_in_meV_per_GPa": 46.1, "least_direct_gap's_slope_with_the_logarithm_of_the_volume_in_eV": -2.9, "growth_of_the_moments_for_1%_more_volume_in_%": null, "bulk_modulus_under_hydrostatic_pressure_in_GPa": 53}, "structure": {"cell": {"a": 3.621, "c": 3.858}, "sites": [["Li", "1a", 0, 0, 0], ["Li", "2d", "1/3", "2/3", 0.5], ["N", "1b", 0, 0, 0.5]], "relaxed_in": "AM05", "starting_structure": "a measured one from the Crystallography Open Database"}, "notes_on_the_results": {"notes": ["VASP calculated the response to pressure, in AM05.", "Under pressure: with 2% less and more volume (steps of 0.02 in ln V), and the shape and atoms relaxed, the pressure changes by +1.11 and −1.03 GPa, which is a bulk modulus of 53.3 GPa. Each 1% of volume changes a by 0.33% and c by 0.34%.", "The AM05 gap changes by +46 meV when squeezed and by −53 meV when stretched, so dE/d ln V is −2.46 eV and dE/dP is 46.1 meV per GPa.", "The least direct gap changes by +58 meV when squeezed and by −57 meV when stretched, so its dE/d ln V is −2.90 eV and its dE/dP is 54.3 meV per GPa."]}, "run_times": {"this_calculation": ["The learned potential PET-OMat, finite-difference Hessian to precondition DFT's relaxation, 5 runs (4 atoms): 1 s each on 4 vCPUs (Intel Xeon), summing to 5 s.", "VASP, AM05 relaxation in a fixed cell, 5 runs (4 atoms, 10×10×10 k-mesh, 1 step): 9 to 15 s each on 16 vCPUs, summing to 55 s.", "VASP, AM05 single point with band energies, 3 runs (4 atoms, 294 k-points, bands at 58 k-points): 10 to 14 s each on 16 vCPUs, summing to 34 s.", "Together these used 24 vCPU-minutes."]}}